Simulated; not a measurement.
{"formula": "LiMgVO4", "space_group": "Cmcm", "property": "large polarons", "method": {"name": "r²SCAN, by Fröhlich's model and Feynman's solution of it, from the band masses, the Born charges and the vibrations at Γ", "program": "dft", "known_error": "In our tests on six simple semiconductors and halides, the electrons' coupling lay within 20% of the value that follows from measurements in five (listed by Devreese, arXiv:cond-mat/0004497) and was half of it in CuCl (whose measured phonon we took from memory), and holes, edges of d or f bands and compounds of Pb, Bi or Po weren't tested."}, "notes": ["Masses are in electron masses, at the polar phonons' energy from each band edge, and α is the Fröhlich coupling. The model leaves out short-range forces, which can trap a carrier whatever its α.", "Here k is in the reciprocal vectors of the cell that is given.", "The remaining notes are on the crystal's structure and ground state.", "In a chromate or an alkali metal's vanadate, the gap in r²SCAN can be too wide, as four were by 15 to 23% in our tests."], "caution": "Some of these results are doubtful; see the notes after them.", "structure": {"cell": {"a": 5.624, "b": 8.571, "c": 6.216}, "sites": [["Li", "4c", 0, 0.3376, 0.25], ["Mg", "4a", 0, 0, 0], ["V", "4c", 0, 0.6455, 0.25], ["O", "8f", 0, 0.241, 0.5298], ["O", "8g", 0.2448, 0.5199, 0.25]], "relaxed_in": "r²SCAN", "starting_structure": "a measured one from the Crystallography Open Database"}, "values": {"electron_frohlich_coupling": 5.39, "electron_polaron_binding_meV": 440, "electron_polaron_mass_m_e": null, "hole_frohlich_coupling": 3.43, "hole_polaron_binding_meV": 272, "hole_polaron_mass_m_e": 4.8, "mean_longitudinal_polar_phonon_meV": 75}, "ground_state": {"method": "r²SCAN", "program": "dft", "energy_above_hull_meV_per_atom": 0, "magnetic_order": "none"}, "notes_on_the_results": {"notes": ["ε∞ is 3.41 and ε₀ is 8.92, and 1/ε∞ − 1/ε₀, as a mean over directions, is 0.179. The longitudinal polar modes that screen most lie between 46 and 122 meV.", "Electrons, at Γ: the conductivity mass is 4.6, and α uses ⟨√m⟩² = 4.9. Summed over the polar modes, α is 5.39, and with a mean phonon of 75 meV the length √(ħ/2mω) is 3.2 Å. The polaron is bound by 440 meV, and its mass is 31. With the band's anisotropy, the coupling is taken to add to the polaron's mass as α = 5.97 would in a round band. The polaron's mass counts as no value, since at so strong a coupling it rises steeply with any error in α, and the carrier may trap itself.", "Holes, at the zone-boundary point k = (0, 1, 0): the conductivity mass is 1.7, and α uses ⟨√m⟩² = 2.0. Summed over the polar modes, α is 3.43, and with a mean phonon of 76 meV the length √(ħ/2mω) is 5.0 Å. The polaron is bound by 272 meV, and its mass is 4.8. With the band's anisotropy, the coupling is taken to add to the polaron's mass as α = 4.29 would in a round band. By direction and band, the masses run from about 0.85 to 3.8 or more, so one mass stands for them only roughly. So heavy a carrier, with so short a length, may really be a small polaron, which this model doesn't describe."]}, "run_times": {"this_property": ["r²SCAN DFPT Γ-point phonons, permittivity and Born charges with their ground state (14 atoms, 60 k-points, further k-points of its own for the field's response): 40 s on 16 vCPUs (AMD EPYC).", "r²SCAN single point with band energies, 2 runs (14 atoms, 60 k-points, bands at 56 k-points): 12 to 22 s each on 4 vCPUs (Intel Xeon).", "Together these used 13 vCPU-minutes."]}}